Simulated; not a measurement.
{"what": "Modifying a surface, as before an etch: added O, on bare ZrN(100)", "coverage": "16 O atoms in the cell, which is 19.1 per nm², or 2 for each (1×1) cell of the unreconstructed face", "series": "The coverage changes, through 1, 2, 4, 6, 8, 12, 16 and 24 in the cell.", "method": "Plane-wave PAW DFT in our DFT code, with a smooth cutoff centred on 570 eV, a shifted 4×4 mesh, a dipole correction, and Gaussian smearing of 0.2 eV, extrapolated to zero. Slabs and gases were relaxed in r²SCAN+rVV10. RPBE and rev-vdW-DF2 are single points on the r²SCAN+rVV10 structures and lattice, and of those only rev-vdW-DF2 has dispersion. The cell keeps the untreated lattice, so a modified layer can be strained. Energies have no zero-point, thermal or spin–orbit terms, and none is a barrier. Each slab's energy had a search for lower electronic states, spin-polarised ones included. Each gas is the lowest of a few shapes, in each functional's own lowest spin, which needn't be the measured ground state.", "starting_surface": "Zr₃₂N₃₂, over 83.8 Å². The slab was cut from the bulk crystal, with 4 atomic layers. The lowest 2 are held at the bulk's places.", "search": "Basin hopping with short anneals, on the learned potentials PET-MAD-XS and PET-MAD-S (1.6), which have no spin, tried 20,356 structures, with the added atoms on the surface, in its bonds and beneath it. From the lowest, 200 more were tried on another learned potential. The lowest structures on like materials, at a neighbouring coverage (after a further search) and with other added elements were also tried here, first on a learned potential. The surface's own atoms could move, but none was added or lost. A structure didn't count if a molecule had come off, if two like added atoms had bonded, if one lay among the held atoms, or if it stood over 6 Å above the starting top. DFT calculated 19 of them and relaxed 2, with PET-MAD-S choosing the optimiser's steps. DFT ranked them without spin, apart from the few that had a search for lower states, and then tried 17 of the others again with spin. The lowest in this cell needn't be the real surface's form, nor one that it can reach.", "known_errors": "This surface's values haven't been checked against measurements. On elemental metals, r²SCAN+rVV10 overbound 14 measured adatoms by a mean 12% of their bonds (0.41 eV), and RPBE erred by 5%. Against nine measured enthalpies of reactions among main-group gases, the bare electronic energies were off by a mean 2% (0.16 eV) in r²SCAN+rVV10, 8% in RPBE, 5% in rev-vdW-DF2 and 2% in HSE06. Against four of tungsten's fluorides, which also lack spin–orbit coupling, r²SCAN+rVV10 overbound by a mean 7% (0.9 eV). Removal energies haven't been checked against measurements, and aren't etch rates. They can jump by several eV between coverages, with how well the hole heals. Of about 1,600 whose remaining atoms another calculation also reached, a fifth were over 10% lower with the rest in its lowest known form. RPBE's removal energies can be far below the others'. In one test each on Si, TiN and HfO₂, relaxing the slabs in RPBE at its own volume raised them by 1, 5 and 19% (up to 0.65 eV), which closed under a fifth of that difference. A second search, twice as hard and from another seed, ended over 0.05 eV a cell above or below the first in 3 of 78 plain overlayers, and in 33 of 76 rebuilt layers. Those 33 differed by a median 3% of the mean reaction energy (0.04 eV), and four by over 10%. On the same structures and one k-point, VASP differed from our DFT code by a mean 0.7% in both 173 reaction energies (0.01 eV) and 100 removal energies (0.03 eV). Lower structures can still have been missed. A rebuilt layer's shift of levels depends on the structure that its search ended in, which all the methods share. In 76 such layers a second search moved it by a mean 22% (0.24 eV) in r²SCAN+rVV10, and by up to 2 eV, with a change of sign. It moved 78 plain overlayers' shifts by a mean 4%, and seven of those by 0.05 to 0.5 eV.", "doubts": ["Some of these results are doubtful; see the notes after them."], "lowest_structure_in_r²SCAN+rVV10": "Back bonds broken in the cell: 47. Added atoms that lie beneath a neighbour: 5. Atoms other than H, N, O, S and halogens that lie over 1.2 Å from the starting places that they best match: 11 Zr (up to 3.8 Å; 7 lifted by over 1.5 Å, and at most 3.7). With so many moved, another matching of the atoms could give far fewer broken and new bonds. New bonds among the surface's own atoms: 7 Zr–N and 3 N–N. Formed, and still on the surface: 1 N₃.", "reaction_energies_eV (negative is downhill)": [{"reaction": "1/2 O₂(g) → O(surface)", "mean_from_the_starting_surface": {"r²SCAN+rVV10": -3.7, "RPBE": -3.04, "rev-vdW-DF2": -3.41}, "methods_on_its_sign": "they agree", "mean_from_12_to_16_in_the_cell": {"r²SCAN+rVV10": -2.86, "RPBE": -2.33, "rev-vdW-DF2": -2.78}}, {"reaction": "O(g) → O(surface)", "mean_from_the_starting_surface": {"r²SCAN+rVV10": -6.53, "RPBE": -5.93, "rev-vdW-DF2": -6.49}, "methods_on_its_sign": "they agree"}, {"reaction": "H₂O(g) → O(surface) + H₂(g)", "mean_from_the_starting_surface": {"r²SCAN+rVV10": -1.22, "RPBE": -0.68, "rev-vdW-DF2": -0.98}, "methods_on_its_sign": "they agree"}], "taking_off_an_atom": {"about": "The energy to take one atom of the surface into the gas, alone or with ligands from within 5 Å. PET-MAD-S ranked up to 12 unlike atoms that have enough within that reach, mostly with only their own and the nearest others, and DFT relaxed what the easiest of those left behind. That had no further search, so each value is an upper bound on its reaction's energy in this cell. A lone atom was taken from a modified site. Bonds and moves are net changes, since a like atom can drop into the hole. Only these products were tried.", "from_this_surface": [{"leaves_as": "Zr(g)", "its_unpaired_electrons_in_r²SCAN+rVV10": 4, "energy_eV": {"r²SCAN+rVV10": 13.87, "RPBE": 11.89, "rev-vdW-DF2": 13.74}, "methods_on_the_sign": "they agree", "bonds_cut": {"Zr–N": 4, "Zr–O": 3}, "net_bonds_gained_by_the_rest": {"Zr–O": 1, "Zr–N": -2}, "atoms_tried": 9, "largest_move_of_the_rest_Å": 2.12}, {"leaves_as": "ZrO₂(g)", "its_unpaired_electrons_in_r²SCAN+rVV10": 0, "energy_eV": {"r²SCAN+rVV10": 9.43, "RPBE": 6.49, "rev-vdW-DF2": 8.62}, "methods_on_the_sign": "they agree", "bonds_cut": {"Zr–N": 1, "Zr–O": 8}, "its_ligands": "It had 2 of its 2 ligands, but by the net change it left 1 of those behind, and took 1 from other atoms.", "atoms_tried": 9, "largest_move_of_the_rest_Å": 1.05}, {"leaves_as": "NO(g)", "its_unpaired_electrons_in_r²SCAN+rVV10": 1, "energy_eV": {"r²SCAN+rVV10": 3.74, "RPBE": 2.06, "rev-vdW-DF2": 3.51}, "methods_on_the_sign": "they agree", "bonds_cut": {"Zr–N": 2, "N–N": 1, "Zr–O": 3}, "net_bonds_gained_by_the_rest": {"Zr–N": 1, "Zr–O": -1}, "its_ligands": "It had none of its 1 ligand, and took 1 from other atoms.", "atoms_tried": 6, "largest_move_of_the_rest_Å": 0.86}], "from_the_starting_surface": [{"leaves_as": "Zr(g)", "its_unpaired_electrons_in_r²SCAN+rVV10": 4, "energy_eV": {"r²SCAN+rVV10": 8.88, "RPBE": 8.31, "rev-vdW-DF2": 9.48}, "methods_on_the_sign": "they agree", "bonds_cut": {"Zr–N": 5}, "atoms_tried": 1, "largest_move_of_the_rest_Å": 0.18}]}, "the_modified_layer": {"about": "All in r²SCAN+rVV10, as means over each group. For the surface's own atoms, two numbers are the values before and after the modification. Bonds are judged by distance. A back bond joins two of the starting surface's atoms, other than H and terminal groups, and counts as broken once it's 25% longer or another atom has gone into it. ICOHP (more negative for a stronger covalent bond, and not a bond energy) and the bond order ICOBI come from our DFT code's own, still provisional projection, and compare only between bonds of the same elements. Bader's charges are left out where their basins are in doubt. Löwdin's depend on the projection, and show only trends.", "added_atoms": [{"atoms": "9 O, bonded to 3 Zr", "height_over_those_Å": 0.5, "Bader_charge_e": -1.33, "Löwdin_charge_e": -0.72, "O–Zr": {"length_Å": 2.109, "range_Å": [2.01, 2.26], "ICOHP_eV": -4.56, "ICOBI": 0.6}}, {"atoms": "3 O, bonded to 3 Zr, with at least one of those over 0.6 Å above it", "height_over_those_Å": -0.1, "Bader_charge_e": -1.32, "Löwdin_charge_e": -0.71, "O–Zr": {"length_Å": 2.132, "range_Å": [2.0, 2.36], "ICOHP_eV": -4.41, "ICOBI": 0.58}}, {"atoms": "2 O, bonded to 4 Zr, with at least one of those over 0.6 Å above it", "height_over_those_Å": -0.09, "Bader_charge_e": -1.37, "Löwdin_charge_e": -0.76, "O–Zr": {"length_Å": 2.251, "range_Å": [2.1, 2.42], "ICOHP_eV": -3.3, "ICOBI": 0.43}}, {"atoms": "1 O, bonded to 2 Zr", "height_over_those_Å": 1.22, "Bader_charge_e": -1.21, "Löwdin_charge_e": -0.63, "O–Zr": {"length_Å": 1.961, "range_Å": [1.93, 1.99], "ICOHP_eV": -6.67, "ICOBI": 0.97}}, {"atoms": "1 O, bonded to 4 Zr", "height_over_those_Å": 0.38, "Bader_charge_e": -1.35, "Löwdin_charge_e": -0.71, "O–Zr": {"length_Å": 2.166, "range_Å": [2.13, 2.19], "ICOHP_eV": -3.66, "ICOBI": 0.45}}], "lowest_and_highest_added_atom_over_the_starting_top_Å": [-0.35, 3.38], "mean_distance_to_the_nearest_like_added_atom_Å": {"O": 2.58}, "the_surface's_atoms": [{"atoms": "2 Zr, bonded to 1 O of the added atoms", "rise_Å": 0.29, "Bader_charge_e": [1.91, 2.4], "change_of_Löwdin_charge_e": 0.44, "back_bonds_an_atom": {"before": 6.0, "kept": 5.0, "broken": 1.0, "new": {"N": 0.5}}, "kept_back_bonds": {"to": "N", "length_Å": [2.288, 2.305], "ICOHP_eV": [-3.19, -3.52], "ICOBI": [0.429, 0.504]}}, {"atoms": "2 Zr, bonded to 2 O of the added atoms", "rise_Å": 0.94, "Bader_charge_e": [1.91, 2.49], "change_of_Löwdin_charge_e": 0.55, "back_bonds_an_atom": {"before": 6.0, "kept": 4.0, "broken": 2.0, "new": {"N": 0.5}}, "kept_back_bonds": {"to": "N", "length_Å": [2.301, 2.286], "ICOHP_eV": [-3.15, -3.54], "ICOBI": [0.431, 0.504]}}, {"atoms": "1 Zr, bonded to 3 O of the added atoms", "rise_Å": -0.14, "Bader_charge_e": [1.99, 2.44], "change_of_Löwdin_charge_e": 0.36, "back_bonds_an_atom": {"before": 5.0, "kept": 4.0, "broken": 1.0}, "kept_back_bonds": {"to": "N", "length_Å": [2.262, 2.23], "ICOHP_eV": [-3.71, -4.0], "ICOBI": [0.587, 0.579]}}, {"atoms": "1 lifted Zr, bonded to 4 O of the added atoms", "rise_Å": 3.74, "Bader_charge_e": [1.91, 2.53], "change_of_Löwdin_charge_e": 0.63, "back_bonds_an_atom": {"before": 6.0, "kept": 1.0, "broken": 5.0}, "kept_back_bonds": {"to": "N", "length_Å": [2.34, 2.083], "ICOHP_eV": [-3.0, -5.33], "ICOBI": [0.437, 0.813]}}, {"atoms": "1 Zr, bonded to 5 O of the added atoms", "rise_Å": 1.38, "Bader_charge_e": [1.99, 2.59], "change_of_Löwdin_charge_e": 0.54, "back_bonds_an_atom": {"before": 5.0, "kept": 1.0, "broken": 4.0}, "kept_back_bonds": {"to": "N", "length_Å": [2.295, 2.095], "ICOHP_eV": [-3.57, -5.08], "ICOBI": [0.553, 0.728]}}, {"atoms": "4 lifted Zr, bonded to 5 O of the added atoms", "rise_Å": 2.25, "Bader_charge_e": [1.99, 2.54], "change_of_Löwdin_charge_e": 0.51, "back_bonds_an_atom": {"before": 5.0, "kept": 1.2, "broken": 3.8}, "kept_back_bonds": {"to": "N", "length_Å": [2.293, 2.138], "ICOHP_eV": [-3.58, -4.48], "ICOBI": [0.554, 0.719]}}, {"atoms": "2 lifted Zr, bonded to 6 O of the added atoms", "rise_Å": 1.78, "Bader_charge_e": [1.99, 2.64], "change_of_Löwdin_charge_e": 0.6, "back_bonds_an_atom": {"before": 5.0, "kept": 0.0, "broken": 5.0}}], "broken_back_bonds_in_the_cell": 47}, "levels_eV": {"work_function_before_and_after": {"r²SCAN+rVV10": [2.29, 4.88], "RPBE": [2.13, 4.63], "rev-vdW-DF2": [2.72, 5.05]}, "its_change": {"r²SCAN+rVV10": 2.59, "RPBE": 2.5, "rev-vdW-DF2": 2.33}}, "other_structures": {"others_that_r²SCAN+rVV10_relaxed_to_within_0.01_to_0.2_eV_a_cell": 1}, "structure": {"about": "Relaxed in r²SCAN+rVV10, in Cartesian Å, and without its 32 deepest atoms.", "cell": [[9.154, 0.0, 0.0], [0.0, 9.154, 0.0], [0.0, 0.0, 26.0]], "added": ["O 4.44 1.80 12.30", "O 6.27 4.63 11.77", "O 1.30 0.10 11.50", "O 4.65 8.29 11.29", "O 9.05 3.56 11.20", "O 7.15 1.43 11.18", "O 3.89 4.26 11.08", "O 2.69 6.53 11.03", "O 0.28 6.07 10.97", "O 6.74 6.95 10.87", "O 2.06 2.37 10.71", "O 8.51 8.75 9.75", "O 6.88 3.55 9.21", "O 2.38 0.16 9.00", "O 0.31 2.01 8.70", "O 7.91 5.86 8.57"], "others": ["Zr 3.35 0.69 11.15", "Zr 4.77 6.14 11.03", "Zr 5.52 2.87 11.01", "Zr 1.83 4.54 10.88", "Zr 0.03 1.58 10.64", "Zr 7.75 5.08 10.46", "Zr 6.41 8.85 10.32", "Zr 1.18 7.67 10.14", "N 4.59 1.56 9.57", "N 5.34 5.62 8.95", "N 1.91 4.37 8.93", "N 4.49 6.51 8.92", "Zr 2.56 2.37 8.63", "N 6.21 8.65 8.26", "N 0.98 7.23 8.11", "Zr 8.09 7.79 7.71", "N 4.25 3.26 7.56", "Zr 5.47 1.34 7.56", "Zr 6.90 4.54 7.33", "Zr 1.54 5.42 7.27", "Zr 2.03 8.80 7.00", "N 3.88 4.29 6.94", "Zr 4.91 7.24 6.90", "Zr 9.11 2.20 6.74", "N 2.05 1.98 6.49", "N 6.94 2.41 6.44", "N 9.04 4.39 6.41", "N 9.13 0.02 6.38", "N 4.31 0.06 6.38", "N 4.87 4.99 6.38", "N 6.86 6.72 6.32", "N 2.75 6.91 6.28"]}, "notes_on_the_results": {"doubts": ["In r²SCAN+rVV10 the work function of the slab's held back has moved by -0.73 eV (27%), so the slab is thin for this layer."]}, "run_times": ["r²SCAN+rVV10 relaxation of the starting surface in our DFT code, with other functionals' single points (64 atoms): 1,320 s on 16 vCPUs (AMD EPYC).", "r²SCAN+rVV10 relaxations of a gas in our DFT code, with other functionals' single points, 7 runs (1 to 3 atoms): 29 to 800 s each on 8 vCPUs (AMD EPYC, AMD EPYC 9755, Intel Xeon).", "relaxations with the treatment undone, on the learned potential PET-MAD-S (1.6): 32 s on 32 vCPUs (AMD EPYC 9755).", "r²SCAN+rVV10 relaxations of the surfaces that products leave behind, in our DFT code, with other functionals' single points, 2 runs (63 to 77 atoms): 654 to 2,146 s each on 32 vCPUs (AMD EPYC, Intel Xeon).", "basin hopping on the learned potentials PET-MAD-XS and PET-MAD-S (1.6), 3 runs (80 atoms): 1,991 to 2,763 s each on 16 vCPUs (AMD EPYC, Intel Xeon).", "random changes to structures, with no calculation: 8 s on 4 vCPUs (AMD EPYC).", "relaxations with a learned potential, and not DFT, 5 runs (80 atoms): 1 to 12 s each on one shared H100.", "r²SCAN+rVV10 relaxations of a coverage's candidates in our DFT code, with other functionals' single points, 2 runs (80 atoms): 2,654 to 3,748 s each on 32 vCPUs (AMD EPYC, Intel Xeon)."]}